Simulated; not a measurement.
{"material": "amorphous SiO₂/largely crystalline HfO₂ with an oxide layer of 75% Ti and 25% Dy", "family": "dipole layers between amorphous silica and largely crystalline hafnia", "design": {"dopant": "Dy", "codopant": "Ti", "share": 75}, "added_cations_1e14_per_cm2": {"Dy": 1.81, "Ti": 5.44}, "method": "Learned potentials made this structure. NEP89 quenched the two films, and PET-MAD relaxed them, and then, with every mass set to 25 u, melted the middle of the stack at 5000 K, held it at 3200 K for 4.5 ps, cooled it to 1400 K in 9 ps and then to 100 K, and relaxed it. r²SCAN in our DFT code at 500 eV (PAW, Γ point, dipole correction) then relaxed it for up to 12 steps, towards 0.12 eV/Å. Atoms tagged 0 stayed where the potentials put them, and those tagged 2 moved as one body. The undoped stacks' and crystalline oxides' values were calculated beforehand in our DFT code, with the same PAW files. A threshold shift is the vacuum step of a blank, which is the same stack with a layer of HfO₂, less this stack's. The learned potential is poor for open 4f shells, so it melted Y in place of Dy, and only the DFT relaxation tells the two apart. There Dy is trivalent, with its 4f electrons held in the core, so their levels are left out of the gap.", "check_against_measurements": "This method missed its check: for six elements, differences between mean shifts were 0.32 V off, where 0.25 was allowed and predicting no change gives 0.44. That supports a large change's direction, and not its size. The other quantities are unchecked. Measured with Dy alone, in other stacks: about −0.25 V from a 1 nm cap, of which an unknown share reached the interface (Van Elshocht et al., Journal of Vacuum Science and Technology B 27, 209, 2009). Measured with Ti alone, in other stacks: about +0.25 V for 1 nm of its oxide (Maeng et al., Applied Physics Letters 96, 082905, 2010).", "limits": "There is no silicon channel, gate metal or fixed charge, and the layer was put at the interface by hand. The potentials have no explicit long-range electrostatics. PET-MAD's energies favour large dipoles more than r²SCAN's do, so it probably exaggerates differences between layers. The slab's free faces can set its gap. The melt's height is fixed by an assumed volume for each oxide, which the added thickness mostly repeats.", "note": "This is one small glass. Its step scatters from glass to glass by 0.6 to 1.2 V, depending on the layer, so only the mean of many is a prediction. A state's shares are as our DFT code divides it among the atoms, and another division would give other shares.", "caution": "Some of these results are doubtful; see the notes after them.", "zero_of_the_shifts": "The blank only adds HfO₂ to HfO₂, which should shift nothing, yet its vacuum step lies 0.26 ± 0.05 V from that of the stack with no layer, for an unknown cause. So the zero of these shifts is unsure by about that much, and those from the blank were mostly more negative than the measured ones. This layer's mean shift is negative from the blank and positive from the stack with no layer, so the calculation doesn't show which way it moves a threshold.", "threshold_shift_of_all_cells_V": {"mean": -0.011, "standard_error": 0.064, "cells": 127, "mean_from_the_stack_with_no_layer": 0.257}, "r2SCAN": {"vacuum_step_hafnia_less_silica_eV": -2.712, "slab_gap_eV": 1.584, "highest_filled_state_shares": {"O": 0.95, "Si": 0.04, "Hf": 0.0, "Ti": 0.0, "Dy": 0.0}, "lowest_empty_state_shares": {"O": 0.2, "Si": 0.0, "Hf": 0.03, "Ti": 0.77, "Dy": 0.0}, "threshold_shift_V": 1.436, "largest_force_left_eV_per_angstrom": 0.104, "dopants": {"Dy": {"effective_coordination_number": 5.36, "oxygen_bond_angstrom": 2.267, "share_of_its_oxygens_on_Si": 0.31, "share_of_its_oxygens_on_Hf": 0.62}, "Ti": {"effective_coordination_number": 4.41, "oxygen_bond_angstrom": 1.876, "share_of_its_oxygens_on_Si": 0.27, "share_of_its_oxygens_on_Hf": 0.59}}, "Si_O_Si_bridges": 44, "oxygens_on_one_Si": 9, "O_O_bonds": 0}, "structure_from_the_learned_potentials": {"cell_angstrom": [10.5, 10.5, 29.0], "elements": "O O O O O O Si O Si Si Si O O O O O Si Si Si O O O O O O Si Si Si O O O Si O O O O Si O O O O Si O O O O Si Si O O Si Si O O Si O O O O O Si Si Si Si O O O Si O O O Si O O Hf O O Hf Hf Hf O O O Hf O O O O Hf O O O Hf O O Hf O O O O Hf O Hf O O Hf O O O O O O Hf Hf Hf O Hf Hf O O O Hf Hf O Hf O O O Hf O Hf O O O O O O O O Hf Hf O O Hf O O Ti O Dy O Ti O Ti Ti Ti O Ti Dy O O O O O O O O O", "tags": "01000110010010111010110110011101111010000110111101110000110000011010101022221112112112212212212122211122122221112211111112221112121121212122221111111111111111111111111", "positions_angstrom": [[2.609, 7.785, 8.306], [5.656, 6.558, 11.24], [5.663, 5.964, 8.522], [4.306, 8.141, 6.357], [8.296, 1.01, 6.194], [7.464, 8.326, 11.959], [6.351, 1.83, 13.05], [8.242, 5.737, 7.517], [5.286, 4.387, 8.456], [8.073, 4.428, 13.301], [10.488, 8.053, 6.471], [6.395, 3.799, 7.447], [2.758, 3.201, 11.619], [2.153, 3.563, 5.737], [5.417, 4.034, 10.07], [1.266, 9.887, 9.282], [2.13, 4.684, 11.231], [8.825, 5.439, 6.031], [1.289, 8.309, 9.089], [3.838, 4.085, 7.794], [4.294, 1.359, 9.967], [3.373, 5.493, 10.567], [0.274, 1.742, 6.027], [7.526, 4.673, 14.891], [3.493, 8.978, 15.054], [6.728, 1.001, 6.524], [0.624, 3.317, 6.271], [4.165, 8.084, 13.848], [7.806, 6.81, 9.822], [10.459, 0.196, 11.166], [6.477, 1.127, 8.152], [5.44, 0.39, 9.289], [1.654, 5.757, 12.425], [6.014, 10.067, 10.616], [4.739, 4.655, 12.686], [6.797, 8.0, 7.541], [0.581, 3.154, 9.339], [1.538, 8.068, 5.953], [9.853, 0.628, 8.222], [2.889, 5.972, 6.282], [6.051, 10.086, 6.1], [1.75, 7.411, 12.082], [9.859, 2.304, 9.934], [4.785, 4.361, 5.377], [2.543, 0.638, 12.068], [1.608, 1.857, 9.416], [3.557, 1.753, 11.405], [0.299, 0.77, 9.573], [9.567, 6.902, 5.733], [0.922, 4.47, 10.228], [6.487, 9.6, 12.088], [7.249, 6.84, 11.337], [9.976, 4.324, 5.702], [4.895, 9.647, 8.422], [7.15, 6.618, 8.334], [6.222, 2.207, 5.54], [0.065, 7.95, 16.511], [1.352, 7.539, 10.53], [7.487, 4.775, 5.268], [0.604, 3.731, 7.826], [3.409, 4.463, 6.26], [5.507, 8.925, 7.103], [6.265, 3.812, 5.826], [4.849, 5.168, 11.124], [5.411, 9.094, 13.355], [0.049, 7.833, 8.123], [8.356, 9.894, 15.189], [2.859, 7.511, 6.722], [7.808, 5.734, 12.362], [9.984, 9.557, 6.122], [7.149, 0.449, 12.682], [9.77, 0.587, 6.615], [8.944, 3.632, 21.718], [1.952, 8.883, 21.725], [7.195, 10.296, 22.203], [3.695, 1.237, 23.732], [9.776, 2.136, 18.996], [2.05, 8.874, 19.612], [2.009, 3.927, 19.629], [5.446, 2.384, 23.306], [1.217, 2.14, 16.476], [0.751, 10.05, 15.151], [3.7, 8.928, 23.683], [8.059, 0.835, 18.747], [5.072, 2.92, 17.808], [1.948, 6.161, 21.915], [7.198, 6.487, 23.727], [9.631, 4.223, 13.35], [7.196, 5.046, 22.202], [1.947, 3.633, 21.721], [7.257, 2.51, 19.553], [5.45, 3.63, 21.719], [3.696, 10.296, 22.206], [0.755, 7.353, 19.161], [8.946, 8.881, 21.721], [0.807, 1.027, 18.17], [0.198, 6.487, 23.729], [5.445, 0.909, 21.918], [7.197, 1.238, 23.728], [1.946, 9.784, 17.692], [8.413, 5.622, 16.501], [9.132, 6.027, 18.474], [8.946, 2.384, 23.303], [3.698, 3.678, 23.677], [7.75, 4.036, 17.578], [1.949, 7.632, 23.307], [1.947, 0.91, 21.917], [0.196, 1.238, 23.73], [3.698, 6.485, 23.728], [0.581, 10.283, 19.921], [6.868, 0.979, 17.175], [3.73, 10.03, 20.099], [0.197, 10.298, 22.206], [3.697, 5.046, 22.201], [4.351, 7.069, 17.331], [6.851, 7.556, 19.856], [3.261, 2.766, 16.659], [6.725, 2.839, 16.248], [7.257, 5.008, 20.144], [8.655, 9.046, 18.498], [6.942, 10.297, 20.037], [5.448, 7.633, 23.303], [1.947, 2.384, 23.305], [0.196, 8.929, 23.681], [5.622, 4.067, 19.34], [3.785, 4.66, 20.081], [3.751, 7.638, 19.144], [8.947, 0.908, 21.915], [8.733, 7.557, 19.776], [5.445, 8.881, 21.718], [5.433, 8.957, 19.593], [2.374, 7.141, 16.736], [5.448, 6.158, 21.913], [3.898, 1.102, 16.085], [7.194, 8.929, 23.678], [5.378, 8.808, 17.467], [7.197, 3.68, 23.679], [8.795, 2.362, 15.607], [0.194, 3.68, 23.676], [0.196, 5.048, 22.203], [8.947, 7.633, 23.306], [8.948, 6.16, 21.915], [0.174, 4.638, 20.108], [8.818, 3.923, 19.477], [2.596, 4.016, 14.943], [9.666, 0.283, 17.163], [4.135, 4.849, 14.366], [10.33, 5.266, 16.221], [0.402, 3.491, 14.805], [7.804, 7.486, 16.338], [0.844, 6.344, 17.566], [5.019, 3.879, 15.541], [9.572, 0.769, 15.24], [8.968, 8.849, 16.633], [1.754, 8.967, 16.036], [1.946, 4.895, 17.889], [0.894, 0.018, 12.624], [5.496, 10.279, 15.72], [6.214, 1.647, 14.664], [3.317, 7.703, 12.552], [4.865, 1.816, 12.418], [0.96, 8.582, 12.881], [4.519, 6.708, 14.756], [2.415, 2.244, 18.71], [5.383, 5.597, 17.983], [0.035, 1.369, 13.721], [7.203, 3.158, 12.744]]}, "structure_after_r2SCAN": {"cell_angstrom": [10.5, 10.5, 29.0], "elements": "O O O O O O Si O Si Si Si O O O O O Si Si Si O O O O O O Si Si Si O O O Si O O O O Si O O O O Si O O O O Si Si O O Si Si O O Si O O O O O Si Si Si Si O O O Si O O O Si O O Hf O O Hf Hf Hf O O O Hf O O O O Hf O O O Hf O O Hf O O O O Hf O Hf O O Hf O O O O O O Hf Hf Hf O Hf Hf O O O Hf Hf O Hf O O O Hf O Hf O O O O O O O O Hf Hf O O Hf O O Ti O Dy O Ti O Ti Ti Ti O Ti Dy O O O O O O O O O", "tags": "01000110010010111010110110011101111010000110111101110000110000011010101022221112112112212212212122211122122221112211111112221112121121212122221111111111111111111111111", "positions_angstrom": [[2.609, 7.785, 8.306], [5.821, 6.748, 11.128], [5.663, 5.964, 8.522], [4.306, 8.141, 6.357], [8.296, 1.01, 6.194], [7.731, 8.54, 11.772], [6.649, 2.081, 12.742], [8.242, 5.737, 7.517], [5.286, 4.387, 8.456], [8.335, 4.622, 13.016], [10.488, 8.053, 6.471], [6.395, 3.799, 7.447], [2.934, 3.323, 11.575], [2.153, 3.563, 5.737], [5.499, 4.078, 10.057], [1.304, 9.923, 9.195], [2.303, 4.79, 11.143], [8.825, 5.439, 6.031], [1.296, 8.344, 9.06], [3.838, 4.085, 7.794], [4.34, 1.435, 9.884], [3.512, 5.63, 10.454], [0.274, 1.742, 6.027], [7.803, 4.833, 14.603], [3.77, 9.295, 14.74], [6.728, 1.001, 6.524], [0.624, 3.317, 6.271], [4.448, 8.345, 13.601], [7.933, 6.892, 9.722], [10.658, 0.199, 11.168], [6.477, 1.127, 8.152], [5.443, 0.422, 9.224], [1.895, 5.855, 12.38], [6.096, 10.161, 10.51], [4.981, 4.831, 12.528], [6.797, 8.0, 7.541], [0.646, 3.179, 9.343], [1.538, 8.068, 5.953], [9.853, 0.628, 8.222], [2.889, 5.972, 6.282], [6.051, 10.086, 6.1], [1.963, 7.516, 12.036], [9.94, 2.32, 9.961], [4.785, 4.361, 5.377], [2.775, 0.764, 12.064], [1.672, 1.886, 9.376], [3.738, 1.886, 11.346], [0.36, 0.804, 9.542], [9.567, 6.902, 5.733], [1.062, 4.505, 10.204], [6.762, 9.81, 11.9], [7.417, 7.047, 11.223], [9.976, 4.324, 5.702], [4.895, 9.647, 8.422], [7.15, 6.618, 8.334], [6.222, 2.207, 5.54], [0.409, 8.202, 16.113], [1.389, 7.648, 10.547], [7.487, 4.775, 5.268], [0.604, 3.731, 7.826], [3.409, 4.463, 6.26], [5.507, 8.925, 7.103], [6.265, 3.812, 5.826], [5.015, 5.352, 10.98], [5.709, 9.332, 13.155], [0.049, 7.833, 8.123], [8.588, 10.242, 14.869], [2.859, 7.511, 6.722], [8.017, 6.012, 12.268], [9.984, 9.557, 6.122], [7.436, 0.688, 12.389], [9.77, 0.587, 6.615], [9.419, 3.97, 21.275], [2.426, 9.221, 21.282], [7.67, 10.634, 21.76], [4.17, 1.575, 23.289], [10.232, 2.473, 18.574], [2.493, 9.196, 19.169], [2.474, 4.252, 19.202], [5.921, 2.722, 22.863], [1.628, 2.413, 16.074], [0.962, 10.355, 14.778], [4.175, 9.266, 23.24], [8.498, 1.167, 18.352], [5.468, 3.22, 17.508], [2.422, 6.499, 21.472], [7.672, 6.825, 23.285], [9.891, 4.439, 13.023], [7.671, 5.384, 21.759], [2.422, 3.971, 21.278], [7.732, 2.843, 19.161], [5.924, 3.968, 21.276], [4.171, 10.634, 21.764], [1.145, 7.698, 18.779], [9.421, 9.219, 21.279], [1.219, 1.332, 17.747], [0.673, 6.825, 23.287], [5.92, 1.247, 21.475], [7.672, 1.576, 23.285], [2.303, 10.064, 17.246], [8.809, 5.888, 16.078], [9.607, 6.333, 18.012], [9.42, 2.722, 22.86], [4.173, 4.017, 23.234], [8.062, 4.42, 17.249], [2.424, 7.97, 22.865], [2.422, 1.249, 21.474], [0.671, 1.577, 23.287], [4.173, 6.823, 23.285], [1.016, 10.613, 19.518], [7.244, 1.279, 16.847], [4.187, 10.358, 19.661], [0.671, 10.636, 21.763], [4.172, 5.384, 21.759], [4.727, 7.4, 16.894], [7.306, 7.886, 19.477], [3.662, 3.036, 16.313], [7.054, 3.156, 15.96], [7.757, 5.372, 19.721], [9.039, 9.293, 18.047], [7.397, 10.611, 19.616], [5.922, 7.971, 22.861], [2.422, 2.722, 22.863], [0.671, 9.267, 23.238], [6.097, 4.444, 18.916], [4.242, 5.002, 19.648], [4.169, 7.978, 18.728], [9.421, 1.246, 21.472], [9.186, 7.845, 19.358], [5.92, 9.219, 21.276], [5.885, 9.274, 19.151], [2.709, 7.449, 16.356], [5.922, 6.496, 21.47], [4.333, 1.394, 15.73], [7.669, 9.268, 23.235], [5.822, 9.092, 17.047], [7.672, 4.019, 23.237], [9.205, 2.748, 15.399], [0.668, 4.018, 23.234], [0.671, 5.386, 21.76], [9.422, 7.971, 22.864], [9.422, 6.498, 21.473], [0.644, 4.986, 19.674], [9.289, 4.24, 19.054], [2.933, 4.339, 14.707], [10.037, 0.586, 16.817], [4.439, 5.172, 14.17], [10.725, 5.524, 15.814], [0.792, 3.779, 14.412], [8.196, 7.734, 15.861], [1.193, 6.614, 17.188], [5.328, 4.145, 15.283], [9.829, 1.137, 14.938], [9.306, 9.124, 16.2], [2.022, 9.216, 15.608], [2.372, 5.211, 17.474], [1.133, 0.142, 12.607], [5.931, 10.574, 15.355], [6.647, 1.98, 14.363], [3.578, 7.832, 12.365], [5.112, 1.988, 12.26], [1.284, 8.648, 12.978], [4.891, 7.041, 14.56], [2.825, 2.544, 18.322], [5.778, 5.952, 17.546], [0.294, 1.701, 13.448], [7.463, 3.408, 12.354]]}, "notes_on_the_results": {"known_limit": "Where our DFT code holds a lanthanide's 4f shell in the core, it uses pslibrary's PAW files with an added f projector. That projector was set by agreement with VASP, so a repeat in VASP isn't wholly independent. "}, "run_times": ["melt and quench of 2 cells with the learned potential PET-MAD, 64 runs (167 atoms): 2,048 to 5,146 s each on 4 vCPUs (AMD EPYC, Intel Xeon).", "r²SCAN relaxation in our DFT code, 127 runs (167 atoms): 100 to 1,174 s each on 16 vCPUs (AMD EPYC, Intel Xeon).", "HSE06 single point in our DFT code, 4 runs (167 atoms): 507 to 1,115 s each on 16 vCPUs (AMD EPYC, Intel Xeon)."]}